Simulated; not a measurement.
{"formula": "GeAsSe", "space_group": "Pnna", "property": "phonon-limited carrier mobility", "of": {"carriers": "electrons"}, "method": {"name": "An attempt at the iterated Boltzmann equation with all phonons and electron–phonon matrix elements in PBEsol at the structure given, dipoles and quadrupoles included, on bands that our own script fitted to HSE06's, without spin–orbit coupling", "program": "ABINIT 10.8.3, and our DFT code for HSE06's bands", "known_error": "In our tests it found imaginary phonons in several crystals that exist at 300 K, among them halides of silver and thallium, and cubic perovskites."}, "notes": ["The remaining notes are on the crystal's structure and ground state.", "The gap in r²SCAN+rVV10 is typically 20 to 30% too narrow, by our tests."], "caution": "Some of these results are doubtful; see the notes after them.", "values": {"drift_mobility_300K_cm2_per_V_s": null}, "structure": {"cell": {"a": 5.085, "b": 10.188, "c": 11.907}, "sites": [["Ge", "4c", 0.25, 0, 0.2343], ["Ge", "4d", 0.7052, 0.25, 0.25], ["As", "8e", 0.0785, 0.5855, 0.8688], ["Se", "8e", 0.0716, 0.6566, 0.39]], "relaxed_in": "r²SCAN+rVV10", "starting_structure": "a measured one from the Crystallography Open Database"}, "ground_state": {"method": "r²SCAN+rVV10", "program": "our DFT code", "energy_above_hull_meV_per_atom": 0, "magnetic_order": "none"}, "notes_on_the_results": {"notes": ["No value is given, since the crystal's softest phonons come out imaginary or near zero between the wavevectors that were calculated, either because it is very soft or unstable, or because there are too few of those. PBEsol, which didn't relax this structure and has no long-range dispersion forces, may also be at fault for those phonons.", "The run's numbers follow all the same, and may be far off. Its mobility at 300 K came out at 64 cm²/(V s) as a mean over directions, with 65 along a, 51 along b and 77 along c. The imaginary phonons, which reach about 0.086i meV, are left out of the scattering. Real phonons near zero energy scatter too strongly, since nothing here stiffens them as the atoms' own motion would at 300 K.", "Of the electrons, 95% lie in four valleys near k = (0.28, 0.42, 0.5) in the cell's reciprocal vectors and 5% in four valleys near k = (0.14, 0.15, 0) in the cell's reciprocal vectors (91 meV further from the gap). The valleys' places and number are PBEsol's. HSE06 can misplace one valley against another by 0.1 eV, which could change the mobility severalfold.", "Averaged over the electrons at 300 K, their conductivity mass is 0.52 mₑ as a mean over directions and their density-of-states mass, for all the valleys together, 1.28 mₑ. The mobility and that conductivity mass imply that they lose their momentum every 19 fs.", "With PBEsol's gap widened by 0.84 eV to HSE06's, the electronic permittivity is 8.5 and the static one 11.7 as a mean over directions. The difference between their inverses, 0.033, and the polar phonons' energy set how strongly those of long wavelength scatter. The highest phonon has 39 meV, though the polar ones that scatter most may lie lower. At shorter wavelengths the scattering keeps more of PBEsol's own screening.", "With a third as many wavevectors for the carriers, the mobility is 28% higher, so the value isn't converged.", "The mobility across the layers, which are taken as perfectly stacked, may be far too high. In the one crystal that we tested, the electrons' came out at five to seven times the measured one.", "The phonon that bends the layers is hard to interpolate, and its speed wasn't corrected, so the scattering by it may be wrong."]}, "run_times": {"this_property": ["ABINIT, PBEsol search for band valleys with its ground state (24 atoms): 71 min on 32 vCPUs (AMD EPYC).", "ABINIT, PBEsol DFPT electron–phonon coupling with its ground state and iterative Boltzmann mobilities, completed despite a soft phonon (24 atoms, 12-point q-mesh, k-meshes up to 36×14×14 near the band edge): 14 h on 60 vCPUs (Intel Xeon)."]}}